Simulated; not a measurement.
{"formula": "CdBi2", "space_group": "Pnnm", "property": "Bader charges", "method": {"name": "r²SCAN+rVV10, with Bader's analysis of the density", "program": "our DFT code", "known_error": "In our tests on over 100 crystals, our DFT code's and VASP's mean charges of an element differed by 0.01 e in the median, and by about 0.3 e at most, in perchlorates, where our DFT code's match a calculation with all the electrons."}, "notes": ["A Bader charge is not an oxidation state: in a salt it's usually smaller, and in an alloy it also counts how the atoms share the space.", "Our own script averages the atoms' charges, and gives any maximum of the density on a bond between two like atoms of a non-metal or metalloid to those atoms.", "Electrons between the atoms, as in an electride, count as an atom's unless the density has a maximum there.", "The values leave out spin–orbit coupling."], "structure": {"cell": {"a": 7.193, "b": 7.53, "c": 3.378}, "sites": [["Cd", "2a", 0, 0, 0], ["Bi", "4g", 0.1555, 0.3642, 0]], "relaxed_in": "r²SCAN+rVV10", "starting_structure": "a calculated one from the Open Quantum Materials Database"}, "values": {"mean_charges_e": {"Cd": 0.2, "Bi": -0.1}, "mean_basin_volumes_Å3": {"Cd": 22.7, "Bi": 34.4}}, "ground_state": {"method": "r²SCAN+rVV10", "program": "our DFT code", "energy_above_hull_meV_per_atom": 77, "magnetic_order": "none"}, "notes_on_the_results": {"notes": ["The remaining notes are on the crystal's structure and ground state.", "Another structure of this formula, one built by analogy with a form of CdAs₂, in space group I4_122, lies 10 meV per atom below the crystal."]}, "run_times": {"this_property": ["Our DFT code, r²SCAN+rVV10 single point with Bader charges (6 atoms, 500 k-points): 23 s on 4 vCPUs (AMD EPYC)."]}}